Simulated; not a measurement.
{"formula": "ZrNiSn", "space_group": "F-43m", "property": "the elastic constants, and the bulk, shear and Young's moduli", "method": {"name": "small strains, starting from the crystal as relaxed in BEEF-vdW", "program": "VASP 6.6.1", "run_in": "BEEF-vdW", "as_run": ["VASP strained the relaxed crystal, in BEEF-vdW."], "in_general": "The cell is strained slightly along each independent direction, its atoms are relaxed, and the elastic constants are read from the stresses, in the ground state's own method and magnetic order. The moduli are Hill's means for a dense polycrystal at 0 K. They say how a perfect crystal gives at first, and nothing of when it yields or breaks. Our DFT code, VASP or ABINIT gives the forces and stresses, and our own scripts fit the constants to them. Outside our DFT code they also relax the atoms, and they correct VASP's stress for its cutoff."}, "notes": ["VASP strained the relaxed crystal, in BEEF-vdW."], "structure": {"cell": {"a": 6.177}, "sites": [["Zr", "4a", 0, 0, 0], ["Ni", "4c", 0.25, 0.25, 0.25], ["Sn", "4b", 0.5, 0.5, 0.5]], "relaxed_in": "BEEF-vdW", "starting_structure": "a calculated one from the Materials Project"}, "values": {"bulk_modulus_in_GPa": 117, "shear_modulus_in_GPa": 70, "Young's_modulus_in_GPa": 176}, "notes_on_the_results": {"notes": ["Elastic constants in GPa (atoms relaxed under strains of about 1%): C₁₁ = 222, C₁₂ = 63.8, C₄₄ = 64.9.", "A polycrystal, by Hill's mean: bulk modulus 117 GPa, shear modulus 70.3 GPa, Young's modulus 176 GPa, Poisson's ratio 0.25."]}, "run_times": {"this_calculation": ["The learned potential PET-OMat, finite-difference Hessian to precondition DFT's relaxation, 2 runs (3 atoms): 8 to 10 s each on 4 vCPUs (Intel Xeon).", "VASP, BEEF-vdW relaxation in a fixed cell for the elastic constants, 2 runs (3 atoms, 1,024 k-points, 2 steps): 99 s to 2.1 min each on 16 vCPUs (Intel Xeon).", "Together these used 61 vCPU-minutes."]}}